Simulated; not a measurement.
{"formula": "Y6SnGe2S3", "space_group": "C2/m", "property": "Mössbauer parameters", "of": {"nucleus": "119Sn"}, "method": {"name": "r²SCAN", "program": "dft", "known_error": "In our tests its isomer shifts missed 27 measured ones by 0.12 mm/s on average, and its splittings were typically a quarter off, and too large for tin(II)."}, "notes": ["The parameters are for atoms at rest. Velocities are for the γ ray of 23.87 keV. The splitting has the sign of eQVzz, for the excited level's tabulated quadrupole moment Q of −132 mb (Stone, IAEA, INDC(NDS)-0833, 2021).", "The isomer shift is against CaSnO₃ or SnO₂, from the density at the nucleus by a straight line that is fitted to the measured shifts of 27 sites. How well it ranks similar crystals hasn't been tested.", "Spin–orbit coupling is left out, which can move the gradients at and beside Sn. In our tests it moved some heavy elements' by next to nothing, and Bi's in Bi₂Se₃ by over half."], "structure": {"cell": {"a": 17.897, "b": 4.07, "c": 8.245, "beta": 103.36}, "sites": [["Y", "4i", 0.1694, 0, 0.5806], ["Y", "4i", 0.1714, 0, 0.0911], ["Y", "4i", 0.501, 0, 0.2648], ["Sn", "2a", 0, 0, 0], ["Ge", "4i", 0.3337, 0, 0.6662], ["S", "2c", 0, 0, 0.5], ["S", "4i", 0.333, 0, 0.168]], "relaxed_in": "r²SCAN", "starting_structure": "a calculated one from the Alexandria database"}, "values": {"sites": {"Sn": {"isomer_shift_mm_per_s": 1.99, "quadrupole_splitting_mm_per_s": -0.87, "Vzz_1e21_V_per_m2": 10.2, "asymmetry": 0.43, "Vzz_axis": "along b"}}}, "ground_state": {"method": "r²SCAN", "program": "dft", "energy_above_hull_meV_per_atom": 72, "magnetic_order": "none"}, "notes_on_the_results": {"notes": ["At Sn, a coarser mesh of k-points changes the quadrupole splitting by 0.05 mm/s.", "By Löwdin's projections, Sn's valence shell holds 1.36 s and 3.25 p electrons, of which the p orbital along the axis of Vzz holds 1.00 electrons, and the two across it 1.13 each on average. These counts move charge from anions to cations, so they compare only between sites with like neighbours, and to about 0.03 electron. In our tests an imbalance of under 0.2 electron followed the gradient poorly. In a few test crystals an s electron was worth about +3.6 mm/s of shift, and a p electron −0.4."]}, "run_times": {"this_property": ["r²SCAN single point with electric field gradients, 2 runs (12 atoms): 11 s (288 k-points) and 27 s (756 k-points) on 16 vCPUs (AMD EPYC).", "r²SCAN single point (12 atoms, 288 k-points): 19 s on 16 vCPUs (AMD EPYC).", "Together these used 15 vCPU-minutes."]}}